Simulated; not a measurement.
{"formula": "Na2InNpCl6", "space_group": "R3", "property": "magnetic ground state among collinear orders", "method": {"name": "r²SCAN+U (U = 1 eV on Np)", "program": "dft", "known_error": "Our tests don't give its error for the magnetic order of a compound of Np or Pu, and it can choose the wrong order, or give one to a crystal that really has none."}, "notes": ["The moments are spins alone, and a site's is that within a sphere whose radius is about 0.4 of its atom's shortest bond.", "The values with spin–orbit coupling rest on a further run, with no atom moved and the spins started along c. All the others leave it out. A small change in an actinide's spin doesn't show that the coupling matters little.", "The moments on neptunium are the spins alone, without the orbital moment, which opposes the spin and is usually as large or larger. The real moments on neptunium, and their order, may be quite different, or they may vanish."], "caution": "Some of these results are doubtful; see the notes after them.", "structure": {"cell": {"a": 7.21, "c": 19.512}, "sites": [["Na", "3a", 0, 0, 0], ["Na", "3a", 0, 0, 0.4879], ["In", "3a", 0, 0, 0.2061], ["Np", "3a", 0, 0, 0.6857], ["Cl", "9b", 0.0133, 0.3438, 0.753], ["Cl", "9b", 0.0216, 0.6044, 0.2572]], "relaxed_in": "r²SCAN+U (U = 1 eV on Np)", "starting_structure": "a calculated one from the Alexandria database"}, "values": {"magnetic_order": "ferromagnetic", "kind_of_order_is_decided_in_this_method": false, "net_moment_μB_per_formula_unit": 4.0, "magnetisation_T": 0.16, "site_moments_μB": {"Np": 3.71}, "with_spin_orbit": {"sizes_of_spin_moments_μB": {"Np": 3.58}, "net_spin_moment_μB_per_formula_unit": 3.88}, "without_it_on_the_same_k_points": {"sizes_of_spin_moments_μB": {"Np": 3.71}, "net_spin_moment_μB_per_formula_unit": 4.0}}, "ground_state": {"method": "r²SCAN+U", "program": "dft", "energy_above_hull_meV_per_atom": 46}, "notes_on_the_results": {"notes": ["The magnetic order is undecided, since the lowest states are too close to rank with confidence. One of them has opposed spins and no net moment, and the values are for another. The spins lie 7.2 Å or more apart and hardly couple, so they would be paramagnetic at all but the lowest temperatures.", "This is the lowest state found from four collinear starts. With the full k-points, and relaxed only where that promised a gain, the best other state, in which the share of Np–Np pairs that are opposed is 2/3 at 7.21 Å and 1/3 at 7.72 Å, lies 0.1 meV per Np higher.", "The electrons with a U may settle in several states, and this is the lowest that a search found in this cell."]}}